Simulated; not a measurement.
{"formula": "Mn2PuO6", "space_group": "Pnnm", "property": "effective masses", "method": {"name": "r²SCAN+U without spin–orbit coupling or phonons, as the bare bands' conductivity masses, averaged over each edge's carriers at 300 K", "program": "The DFT code and BoltzTraP2 26.3.1", "known_error": "We have no test on magnets or on f bands, whose masses depend strongly on the functional and the U."}, "notes": ["A carrier's mass is the harmonic mean over directions.", "The distance to the next band is the least at one k-point, among the states within 0.1 eV of the edge.", "A density-of-states mass is that of one band with both spins which would hold as many carriers.", "The moments are held in their order, which a real crystal may have lost at 300 K. Another order, even of nearly the same energy, can halve or double a heavy mass.", "These masses can depend strongly on the U, and with the same U two codes differed by a quarter in one of our tests. Real carriers in such a crystal may hop as small polarons, which are left out.", "In reality an actinide's 5f bands are much changed by spin–orbit coupling and by correlation, which are left out, so the figures for any edge that is made of them are only a rough guide.", "The remaining notes are on the crystal's structure and ground state.", "A partly filled 5f shell has several states in r²SCAN, and a calculation can end in one that is up to 0.1 eV per atom above the lowest, with another gap and another ranking of the magnetic orders.", "r²SCAN puts the filled 5f levels of plutonium too high and the empty ones too low, so the real gap may be much wider than r²SCAN's, as it was by 1.5 to 2 eV in our tests of three dioxides.", "r²SCAN+U can choose the wrong magnetic order, or give one to a crystal that really has none."], "caution": "Some of these results are doubtful; see the notes after them.", "structure": {"cell": {"a": 4.719, "b": 5.092, "c": 9.195}, "sites": [["Mn", "4e", 0, 0, 0.2002], ["Pu", "2c", 0, 0.5, 0], ["O", "4g", 0.2038, 0.1864, 0], ["O", "8h", 0.2282, 0.6942, 0.1754]], "relaxed_in": "r²SCAN+U (U = 1.7 eV on Mn)", "starting_structure": "a calculated one from the Alexandria database"}, "values": {"electron_mass_mₑ": 0.78, "electron_masses_by_direction_mₑ": {"along a": 0.33, "along b": 1.4, "along c": 16}, "electron_density_of_states_mass_mₑ": 1.3, "effective_density_of_conduction_states_at_300_K_per_cm3": 3.7e+19, "conduction_bottom_at": "Γ", "distance_to_the_next_conduction_band_of_its_spin_eV": 0.0, "distance_to_the_conduction_bottom_of_the_other_spin_eV": 1.41, "hole_mass_mₑ": 0.7, "hole_masses_by_direction_mₑ": {"along a": 0.3, "along b": 1.3, "along c": 6.1}, "hole_density_of_states_mass_mₑ": 0.9, "effective_density_of_valence_states_at_300_K_per_cm3": 2.1e+19, "valence_top_at": "Γ", "distance_to_the_next_valence_band_of_its_spin_eV": 0.0, "distance_to_the_valence_top_of_the_other_spin_eV": 1.26}, "ground_state": {"method": "r²SCAN+U", "program": "dft", "energy_above_hull_meV_per_atom": 171, "magnetic_order": "ferromagnetic"}, "notes_on_the_results": {"notes": ["The gap of these bands, 0.16 eV, is well under HSE06's, 1.27, so a light band's mass is probably too light.", "The real crystal may be a metal, without these band edges.", "The remaining notes are on the crystal's structure and ground state.", "The ground state's moments on plutonium are the spins alone, without the orbital moments that spin–orbit coupling brings. The real moments on plutonium, and their order, may be quite different, or they may vanish."]}, "run_times": {"this_property": ["r²SCAN+U single point with band energies, 7 runs (18 atoms, 180 k-points, spin-polarised): from 39 s (bands at 56 k-points) to 2.4 min (bands at 320 k-points) on 16 vCPUs (Intel Xeon), summing to 10 min.", "BoltzTraP2, band interpolation and Boltzmann transport (18 atoms, 6 bands, 710 irreducible k-points): 30 s on 4 vCPUs (AMD EPYC).", "Together these used 2.8 vCPU-hours."]}}